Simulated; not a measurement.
{"material": "amorphous Si₅₇Hf₂₉Pb₁₄ oxide", "nominal_atomic_percent": {"Hf": 10.14, "O": 65.03, "Pb": 4.9, "Si": 19.93}, "how_its_cells_were_made": "The learned potential PET-MAD-S 1.6 cooled 6 melts of about 100 atoms (starting temperature 4300 to 4500 K) at 94 to 98 K/ps, with its pressure corrected to DFT's, to 45% of their starting temperature, and then to 300 K in a few ps. VASP, in r²SCAN+rVV10 without spin, then relaxed each glass's atoms and volume at 0 K. Springs kept the hot anions from pairing. So fast a quench leaves more disorder than a real glass has, and the composition may really crystallise or unmix.", "cells": 6, "density": {"method": "The volume that VASP's r²SCAN+rVV10 gave after the learned potential's quench.", "known_error": "It was 4% from the measured density (root mean square) in 45 oxide glasses and dense films.", "g_per_cm3": 5.06}, "thermal_conductivity": {"method": "Calculated by the harmonic theory of Allen and Feldman, in r²SCAN+rVV10 without spin, by our plane-wave PAW DFT code. That relaxed each cell's atoms again at its volume, to 0.003 eV/Å, and found its force constants by perturbation theory, at 500 eV and Γ. They were interpolated to 4×4×4 wavevectors, with the long-ranged forces of the Born charges. A mode's diffusivity sums its couplings to the others by the heat flux, and we gave that sum's delta function a Gaussian's standard deviation of 1.2 to 1.3 meV, which is four spacings of the lower half of the modes. The modes have Bose–Einstein statistics, and the structure is frozen at every temperature. Anharmonicity, the long free paths of sound waves, any electrons' heat and a film's interfaces are left out.", "known_error": "It usually reads low, and it failed its check on films. For about 55 bulk oxide glasses at room temperature, it gave a median 0.8 of the measured value, and 0.65 to 1.1 for eight in ten. About a quarter of those were measured as diffusivities, which we multiplied by our own heat capacities. For 19 oxide and nitride films the median was 0.8 too, but that range was 0.5 to 1.6, and it predicted the changes between one laboratory's films no better than assuming none. In–Zn and In–Ga–Zn oxides read 0.45 to 0.75, and no oxide of Hf or Zr could be checked. Other temperatures are nearly unchecked, and the cold values can be much lower still, as Si₃N₄'s was at 100 K.", "numerical_tests": "In tests on three to fourteen oxide cells each, other k-points, a higher cutoff or HSE06 moved the value at 300 K by under 2%. Twice the atoms moved Al₂O₃'s by 2%, and SiO₂'s by −1 ± 8%. VASP's force constants, with our own sum, agreed within 3% in two cells.", "at_300_k_w_per_m_k": 0.529, "its_standard_error_over_the_cells": 0.02, "by_cell_at_300_k_w_per_m_k": {"1": 0.508, "2": 0.469, "3": 0.592, "4": 0.569, "5": 0.497, "6": 0.536}, "thermal_diffusivity_at_300_k_mm2_per_s": 0.277, "by_temperature_w_per_m_k": {"100 K": 0.288, "150 K": 0.38, "200 K": 0.445, "250 K": 0.492, "300 K": 0.529, "400 K": 0.579, "500 K": 0.611, "600 K": 0.632}}, "minimum_thermal_conductivity": {"method": "Cahill and Pohl's formula, for comparison, with the speeds of sound from Voigt's averages of VASP's r²SCAN+rVV10 elastic constants. For those a learned potential proposed how the ions follow a strain.", "known_error": "For about 75 oxides and nitrides, the value at 300 K was a median 1.0 times the measured one, and 0.7 to 1.6 for eight in ten. Such cells' Young's moduli average about a fifth under the measured ones, so the speeds are probably a tenth low.", "longitudinal_and_transverse_speeds_km_per_s": [4.15, 2.43], "at_300_k_w_per_m_k": 0.78, "at_high_temperature_w_per_m_k": 0.84}, "thermodynamics": {"method": "Our harmonic sums over the same r²SCAN+rVV10 modes of our DFT code, at constant volume.", "known_error": "They weren't checked against measurements. They leave out anharmonicity, expansion, the glass transition and the configurational entropy.", "heat_capacity_j_per_g_k": {"100 K": 0.161, "150 K": 0.233, "200 K": 0.292, "250 K": 0.339, "300 K": 0.377, "400 K": 0.432, "500 K": 0.468, "600 K": 0.491}, "vibrational_entropy_at_300_k_j_per_k_and_mole_of_atoms": 18.4, "zero_point_energy_mev_per_atom": 86.4}, "vibrations": {"method": "Our sums over the same harmonic r²SCAN+rVV10 modes and Allen–Feldman diffusivities of our DFT code, with the cells pooled. A participation ratio is 1 where all atoms share a mode's energy equally.", "known_error": "They weren't checked against measurements. In four cells of various glasses, VASP's wavenumbers agreed within about 5 cm⁻¹ (root mean square). So small a cell describes the lowest band poorly, and overstates a localised mode's participation ratio.", "columns": ["per cent of the modes", "their mean diffusivity in mm²/s", "per cent of the conductivity at 300 K", "their mean participation ratio at Γ", "per cent of the infrared intensity at Γ, by the Born charges of every cell"], "by_wavenumber_per_cm": {"0 to 100": [11.3, 0.426, 25.6, 0.17, 0.8], "100 to 200": [14.6, 0.349, 26.5, 0.34, 2.7], "200 to 300": [13.0, 0.281, 17.5, 0.38, 5.3], "300 to 400": [12.4, 0.22, 11.7, 0.36, 8.1], "400 to 500": [11.2, 0.206, 8.5, 0.34, 9.8], "500 to 600": [8.3, 0.182, 4.7, 0.26, 7.7], "600 to 700": [4.3, 0.09, 1.0, 0.14, 4.8], "700 to 800": [4.4, 0.115, 1.0, 0.17, 5.5], "800 to 900": [4.3, 0.077, 0.5, 0.11, 9.9], "900 to 1000": [6.5, 0.149, 1.1, 0.16, 21.4], "1000 to 1100": [6.8, 0.231, 1.4, 0.17, 17.7], "1100 to 1200": [2.6, 0.183, 0.3, 0.1, 5.6], "1200 to 1300": [0.3, 0.057, 0.0, 0.03, 0.7]}}, "dielectric_response": {"method": "Perturbation theory in r²SCAN+rVV10 by our DFT code, on a shifted 2×2×2 mesh, with the ions' part from the harmonic modes at Γ. One soft mode can dominate that part in a cell, so these are medians over every cell.", "known_error": "These weren't themselves checked against measurements. In 356 oxide cells both constants were a median 2% above those of a method in VASP, whose static constant erred by about 25% against measured oxides. That one was 1.6 to 1.8 times too high for five of nine films with much La or Zr, and only 0.4 to 0.6 of the four highest measured constants, those of Nb₂O₅, SrTa₂O₆, LaLuO₃ and a bismuth borate.", "electronic_dielectric_constant": 3.03, "static_dielectric_constant": 9.21, "mean_born_charges_e": {"Hf": 4.53, "O": -1.95, "Pb": 2.86, "Si": 3.39}}, "run_times": ["r²SCAN+rVV10 relaxation, perturbation theory with a field and Allen–Feldman sums in our DFT code, 6 runs (100 to 103 atoms): 558 to 717 s each on 16 vCPUs (AMD EPYC, Intel Xeon)."]}